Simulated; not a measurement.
{"formula": "Sr3Th2PuAs6", "space_group": "C2/m", "property": "Bader charges", "method": {"name": "r²SCAN+rVV10, with Bader's analysis of the density", "program": "our DFT code", "known_error": "In our tests on over 100 crystals, our DFT code's and VASP's mean charges of an element differed by 0.01 e in the median, and by about 0.3 e at most, in perchlorates, where our DFT code's match a calculation with all the electrons."}, "notes": ["A Bader charge is not an oxidation state: in a salt it's usually smaller, and in an alloy it also counts how the atoms share the space.", "Our own script averages the atoms' charges, and gives any maximum of the density on a bond between two like atoms of a non-metal or metalloid to those atoms.", "The values leave out spin–orbit coupling.", "The remaining notes are on the crystal's structure and ground state.", "A partly filled 5f shell has several states in r²SCAN, and a calculation can end in one that is up to 0.1 eV per atom above the lowest, with another gap and another ranking of the magnetic orders.", "r²SCAN+rVV10 can choose the wrong magnetic order, or give one to a crystal that really has none."], "caution": "The crystal's structure or ground state is in some doubt; see the notes after the results.", "structure": {"cell": {"a": 7.475, "b": 12.963, "c": 7.567, "beta": 109.28}, "sites": [["Sr", "2a", 0, 0, 0], ["Sr", "4g", 0, 0.3327, 0], ["Th", "4h", 0, 0.1665, 0.5], ["Pu", "2d", 0, 0.5, 0.5], ["As", "4i", 0.2473, 0, 0.7249], ["As", "8j", 0.2389, 0.3358, 0.7252]], "relaxed_in": "r²SCAN+rVV10", "starting_structure": "a calculated one from the Alexandria database"}, "values": {"mean_charges_e": {"Sr": 1.43, "Th": 2.02, "Pu": 1.64, "As": -1.66}, "mean_basin_volumes_Å3": {"Sr": 19.8, "Th": 23.3, "Pu": 21.6, "As": 36.4}}, "ground_state": {"method": "r²SCAN+rVV10", "program": "our DFT code", "energy_above_hull_meV_per_atom": 6, "magnetic_order": "antiferromagnetic"}, "notes_on_the_results": {"notes": ["The remaining notes are on the crystal's structure and ground state.", "The ground state's moments on plutonium are the spins alone, without the orbital moments that spin–orbit coupling brings. The real moments on plutonium, and their order, may be quite different, or they may vanish.", "The ground state's band edges weren't searched for again with spin–orbit coupling, so its gap with that may be too wide.", "In r²SCAN+rVV10, a gap as narrow as this crystal's is often half the real one, or less."]}, "run_times": {"this_property": ["Our DFT code, r²SCAN+rVV10 single point with Bader charges (24 atoms, 90 k-points, spin-polarised): 13 min on 32 vCPUs (Intel Xeon)."]}}